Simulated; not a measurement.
{"formula": "Ag6Au5In", "space_group": "Immm", "property": "relaxed structure and formation energy", "method": {"name": "r²SCAN", "program": "dft", "known_error": "On alloys and other crystals with few anions or none in our tests, it missed measured formation enthalpies by 0.05 eV per atom and volumes by 1.5% on average. Its competing phases and elements may have used any of our builds. Put on one zero, their energies agreed within 0.13 meV per atom in nine of ten, but about one magnetic run in fifty ended in another state."}, "notes": ["A learned potential took the relaxation's first steps, and DFT finished it. No distortion of lower symmetry was looked for, except any that an order of spins or orbitals brings, so the crystal may be unstable against one.", "The values with spin–orbit coupling rest on a further run, with no atom moved. All the others leave it out.", "The hull is built from a list of measured and predicted phases of these elements, in the same method. Most of those were relaxed by a learned potential and then loosely by DFT, which in a few left the potential's cell as it was.", "In our tests the cohesive energies of 22 transition metals missed by 0.4 eV per atom on average, and a compound carries its elements' errors in proportion.", "The states at the Fermi level are averaged over about 0.1 eV.", "A label such as Ag1 counts that element's sites, in the structure's order.", "The formation energy is relative to fcc Ag, fcc Au and tetragonal In.", "Our list of phases has no other structure of this formula, so none was compared."], "values": {"formation_energy_eV_per_atom": -0.094, "energy_above_hull_meV_per_atom": 12, "cohesive_energy_eV_per_atom": 3.16, "band_gap_eV": 0.0, "states_at_fermi_level_per_eV_per_atom": 0.26, "unenhanced_sommerfeld_coefficient_mJ_per_K2_per_mol_of_atoms": 0.62, "density_g_per_cm3": 13.66, "volume_Å3_per_atom": 17.69, "magnetic_order": "none", "formation_energy_with_spin_orbit_eV_per_atom": -0.092, "band_gap_with_spin_orbit_eV": 0.0, "states_at_fermi_level_with_spin_orbit_per_eV_per_atom": 0.27, "dimensions_of_bonding": 3, "is_polar": false, "nearest_neighbours_Å": {"Ag–Ag": 2.89, "Au–In": 2.89, "Ag–Au": 2.9}, "neighbours": {"Ag1": "6 Au (2 at 2.90, 2 at 2.91 and 2 at 2.96 Å), 4 Ag at 2.92 Å and 2 In at 2.98 Å [cuboctahedron]", "Ag2": "4 Ag (2 at 2.89 and 2 at 2.92 Å), 7 Au (4 at 2.92, 1 at 2.93 and 2 at 2.96 Å) and 1 In at 2.96 Å [cuboctahedron]", "Au1": "8 Ag (4 at 2.90 and 4 at 2.92 Å) and 4 Au at 2.92 Å [cuboctahedron]", "Au2": "8 Ag (2 at 2.91, 4 at 2.92 and 2 at 2.93 Å) and 4 Au (2 at 2.91 and 2 at 2.92 Å) [cuboctahedron]", "Au3": "2 In at 2.89 Å, 2 Au at 2.91 Å and 8 Ag (2 at 2.92 and 6 at 2.96 Å) [cuboctahedron]", "In": "4 Au at 2.89 Å and 8 Ag (4 at 2.96 and 4 at 2.98 Å) [cuboctahedron]"}, "lowest_mixture_of_other_formulas": [{"formula": "Ag4Au3", "space_group": "Immm", "share_of_atoms": 0.7, "formation_energy_eV_per_atom": -0.074, "structure_is_from": "Alexandria"}, {"formula": "AuIn", "space_group": "Cmcm", "share_of_atoms": 0.167, "formation_energy_eV_per_atom": -0.28, "structure_is_from": "our own calculations"}, {"formula": "Ag3Au", "space_group": "Pm-3m", "share_of_atoms": 0.133, "formation_energy_eV_per_atom": -0.059, "structure_is_from": "the Materials Project"}], "energy_above_that_mixture_meV_per_atom": 12}, "structure": {"cell": {"a": 4.118, "b": 8.375, "c": 12.313}, "sites": [["Ag", "4g", 0, 0.2431, 0], ["Ag", "8l", 0, 0.2535, 0.3323], ["Au", "2b", 0, 0.5, 0.5], ["Au", "4i", 0, 0, 0.1684], ["Au", "4j", 0.5, 0, 0.3353], ["In", "2c", 0.5, 0.5, 0]], "relaxed_in": "r²SCAN", "before_relaxation": {"source": "a calculated one from the Alexandria database", "space_group": "Immm", "cell": {"a": 4.136, "b": 8.603, "c": 12.324}, "sites": [["Ag", "4g", 0, 0.2439, 0], ["Ag", "8l", 0, 0.2528, 0.3323], ["Au", "2b", 0, 0.5, 0.5], ["Au", "4i", 0, 0, 0.1674], ["Au", "4j", 0.5, 0, 0.3345], ["In", "2c", 0.5, 0.5, 0]]}}, "notes_on_the_results": {"notes": ["The relaxed crystal is itself among the listed phases, one from Alexandria.", "No lower state came from starting with parallel spins."]}, "run_times": {"relaxation_and_ground_state": ["The learned potential PET-MAD, first guess at the structure, which DFT may not use (12 atoms): 17 s on 4 vCPUs (Intel Xeon).", "r²SCAN single point, 5 runs (12 atoms): from 14 s (48 k-points, spin-polarised) to 27 s (384 k-points) on 4 vCPUs, summing to 94 s.", "r²SCAN relaxation, 2 runs (12 atoms): 11 s (384 k-points, 6 steps) and 17 s (189 k-points, 7 steps) on 16 vCPUs (AMD EPYC).", "r²SCAN single point with band energies (12 atoms, 288 k-points, bands at 193 k-points): 16 s on 16 vCPUs (AMD EPYC).", "r²SCAN single point with density of states (12 atoms, 128 k-points, 1,024-point k-mesh for the density of states): 8 s on 16 vCPUs (AMD EPYC).", "r²SCAN+SOC single point with density of states (12 atoms, 128 k-points, 1,024-point k-mesh for the density of states): 30 s on 16 vCPUs (AMD EPYC).", "Together these used 29 vCPU-minutes."]}}